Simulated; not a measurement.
{"formula": "VOF2", "space_group": "Cc", "property": "effective masses", "method": {"name": "r²SCAN+U without spin–orbit coupling or phonons, as the bare bands' conductivity masses, averaged over each edge's carriers at 300 K", "program": "The DFT code and BoltzTraP2 26.3.1"}, "notes": ["A carrier's mass is the harmonic mean over directions.", "The distance to the next band is the least at one k-point, among the states within 0.1 eV of the edge.", "The moments are held in their order, which a real crystal may have lost at 300 K. Another order, even of nearly the same energy, can halve or double a heavy mass.", "Values are capped at 50 mₑ. A heavier mass is only rough, and the interpolation's noise can make it far too light.", "These masses can depend strongly on the U, and with the same U two codes differed by a quarter in one of our tests. Real carriers in such a crystal may hop as small polarons, which are left out.", "The remaining notes are on the crystal's structure and ground state.", "In our tests on five chlorides and bromides, the gap in r²SCAN with a U was up to 1.5 eV too narrow. We have tested no fluoride, whose gap may be several eV too narrow.", "r²SCAN+U can choose the wrong magnetic order, or give one to a crystal that really has none.", "A U can give moments to a compound with one d electron that really has none, as it does the metal SrVO₃, and VO₂, whose ions really pair."], "caution": "Some of these results are doubtful; see the notes after them.", "structure": {"cell": {"a": 8.864, "b": 5.154, "c": 5.286, "beta": 123.59}, "sites": [["V", "4a", 0, 0.2402, 0], ["O", "4a", 0.2131, 0.1778, 0.2161], ["F", "4a", 0.0024, 0.4365, 0.6895], ["F", "4a", 0.4233, 0.4419, 0.732]], "relaxed_in": "r²SCAN+U (U = 1 eV on V)", "starting_structure": "a calculated one from the Materials Project"}, "values": {"electron_mass_mₑ": 2.3, "electron_masses_by_direction_mₑ": {"at 3° from the normal to the bc plane": 0.95, "along b": 7.2, "at 3° from c": 7.3}, "electron_density_of_states_mass_mₑ": 8.6, "effective_density_of_conduction_states_at_300_K_per_cm3": 6.4e+20, "distance_to_the_next_conduction_band_of_its_spin_eV": 0.0, "hole_mass_mₑ": 15, "hole_masses_by_direction_mₑ": {"along c": 6.8, "along b": 18, "normal to the bc plane": "over 50"}, "hole_density_of_states_mass_mₑ": 22, "effective_density_of_valence_states_at_300_K_per_cm3": 2.6e+21, "distance_to_the_next_valence_band_of_its_spin_eV": 0.0}, "ground_state": {"method": "r²SCAN+U", "program": "dft", "energy_above_hull_meV_per_atom": 30, "magnetic_order": "antiferromagnetic"}, "notes_on_the_results": {"notes": ["Holes: 6.85 mₑ along c, 18.2 along b and 2200 normal to the bc plane, with a harmonic mean of 14.9. Their density-of-states mass, with all bands and valleys, is 21.9 mₑ. At the edge's own wavevector, the next band of its spin lies 0.01 eV lower. Among the states within 0.1 eV of the edge, that vertical distance falls to zero.", "The gap of these bands, 1.94 eV, is well under HSE06's, 3.67, but HSE06 can overstate the gaps of such compounds, so either may be the nearer.", "The magnetic cell is twice as large as the crystal's primitive cell. That folds the bands, so the next band can be the same one, brought from another wavevector.", "The remaining notes are on the crystal's structure and ground state.", "The crystal lies 30 meV per atom above another structure of this formula, one from our own calculations in space group Cc too but with its atoms arranged differently."], "on_the_method": {"known_error": "We have no test on magnets or on bands as narrow as its holes', whose masses depend strongly on the functional and the U, and whose real carriers often hop as small polarons."}}, "run_times": {"this_property": ["r²SCAN+U single point with band energies, 5 runs (16 atoms, 192 k-points, spin-polarised): from 22 s (bands at 84 k-points) to 80 s (bands at 320 k-points) on 16 vCPUs (Intel Xeon), summing to 5.0 min.", "BoltzTraP2, band interpolation and Boltzmann transport (16 atoms, 8 bands, 605 irreducible k-points): 8 s on 4 vCPUs (AMD EPYC).", "Together these used 81 vCPU-minutes."]}}